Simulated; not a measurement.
{"formula": "Ca3Ge2Si2", "space_group": "Immm", "property": "plasma frequency and Fermi velocity", "method": {"name": "r²SCAN", "program": "The DFT code and BoltzTraP2 26.3.1", "known_error": "In our tests on 28 metals, its plasma frequencies missed the measured ones by 13% in the median and were mostly too high, most of all in the magnets Fe and FeSn, at 1.7 and 2.6 times the measured."}, "notes": ["BoltzTraP2 interpolated the bands from 214 irreducible k-points. The sums over the Fermi surface are at 300 K, without spin–orbit coupling. The plasma frequency is Drude's, unscreened. All electrons are taken to have one mean free path λ, which isn't calculated. Correlations that make electrons heavier are left out."], "structure": {"cell": {"a": 3.937, "b": 4.513, "c": 18.009}, "sites": [["Ca", "2a", 0, 0, 0], ["Ca", "4j", 0.5, 0, 0.1826], ["Ge", "4j", 0.5, 0, 0.3533], ["Si", "4i", 0, 0, 0.4343]], "relaxed_in": "r²SCAN", "starting_structure": "a calculated one from the Open Quantum Materials Database"}, "values": {"plasma_frequency_eV": 3.57, "rms_fermi_velocity_1e5_m_per_s": 4.86, "resistivity_times_mean_free_path_1e-16_ohm_m2": 19.7, "lowest_plasma_frequency_eV": 2.91, "highest_plasma_frequency_eV": 4.55, "resistivity_times_mean_free_path_along_best_axis_1e-16_ohm_m2": 13.0, "resistivity_times_mean_free_path_along_worst_axis_1e-16_ohm_m2": 26.6}, "ground_state": {"method": "r²SCAN", "program": "dft", "energy_above_hull_meV_per_atom": 46, "magnetic_order": "none"}, "notes_on_the_results": {"notes": ["The plasma frequency is 4.55 eV along a, 3.02 along c and 2.91 along b, with a root mean square of 3.57. On their own k-mesh, these sums have 0.47 states per eV and atom at the Fermi level.", "The resistivity times λ is 13.0 × 10⁻¹⁶ Ω m² along a, 26.6 along b and 26.6 along c, with a harmonic mean of 19.7.", "The remaining notes are on the crystal's structure and ground state.", "Another structure of this formula, one from Alexandria in space group C2/m, lies 6 meV per atom below the crystal."]}, "run_times": {"this_property": ["r²SCAN single point with band energies (7 atoms, 320 k-points, bands at 93 k-points): 24 s on 4 vCPUs (Intel Xeon).", "r²SCAN single point with band energies, 2 runs (7 atoms, 320 k-points): 8 s (bands at 214 k-points) and 9 s (bands at 320 k-points) on 16 vCPUs.", "BoltzTraP2, band interpolation and Boltzmann transport, 2 runs (7 atoms, 4 bands): 3 s (93 irreducible k-points) and 4 s (214 irreducible k-points) on 4 vCPUs (AMD EPYC).", "Together these used 6.6 vCPU-minutes."]}}